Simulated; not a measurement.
{"step": "SiClF* → SiCl* + F*", "face": "C54-TiSi₂(131)", "about": "Part of a network of reactions for the thermal atomic layer deposition of TiSi2 on itself. The slab was cut from the crystal at rev-vdW-DF2's lattice (a = 4.805, b = 8.267, c = 8.541 Å), and is 7.5 Å thick, with its lowest 50% of atoms held and Si and Ti outermost. In rev-vdW-DF2 its surface energy is 10% above that of the lowest face that was tried, (111), at chemical potentials midway between those of the film's equilibria with its two neighbouring solids. In rev-vdW-DF2's tests of this slab with Cl, CO and an adatom, a finer k-mesh than the energies' moved an energy of adsorption by up to 0.01 eV (0.8%), a wider cell (where the site was the same) by 0.008 eV (0.5%), and more held layers by 0.01 eV (0.7%), where the percentages are of those energies' mean size. By rev-vdW-DF2's static energies this ending would take up more Si even at the film's Si-poor limit, so a lone fragment here binds to a face that would probably be partly covered. The film is taken to be this form of the crystal, though it may grow in another, or be amorphous.", "method": "Plane-wave PAW DFT in our DFT code. rev-vdW-DF2 made the structures and vibrations, from starts that learned potentials proposed, and r²SCAN+rVV10, optB88-vdW and RPBE are single points on those structures. optB88-vdW is close kin to rev-vdW-DF2, so their agreement shows little, and RPBE has no dispersion, so it binds large fragments too weakly. A star marks what is adsorbed. Each fragment is alone in its cell on a clean face, where a film that grows is crowded and rough. Energies are electronic, with no zero-point energy unless they say so. The slab is Ti24Si48, with its lowest 36 atoms held, in a cell of 1.11 nm² by 22.5 Å, with a dipole correction. Its k-mesh is 2×2 shifted for structures and 3×3 shifted for energies, which are extrapolated from a Gaussian smearing of 0.2 eV. Each energy had a search for lower electronic states. rev-vdW-DF2's also tested for a magnet, and the other methods have spin only where it found one. Wavenumbers are with the slab held still, so by the reduced mass the stretch of a bond to one of its atoms is too low, by up to about half where that atom is much the lighter. Reactants and products are each at their lowest found, and apart, from runs that aren't among those timed here. Atoms count as bonded within 1.22 times the sum of their covalent radii plus 0.1 Å, and hollows of different stacking aren't told apart.", "search": "The learned potential PET-MAD began 18 scans and 40 guesses with the bonds half made, and refined the lowest, which it also tried at 24 other places. Another learned potential climbed from 32 copies of the lowest tops. DFT tried 2 of the lowest paths, and a lower one may exist. Moves between sites and conformers are taken to be faster than the step. One calculator jumped between all these structures, which is the likely cause of any warning on its trajectory's energy.", "known_errors": ["Against 15 barriers of small molecules on Ru, Rh, Ir and NiAl, derived from measurements (three are those of functionals that match molecular beams, one of them RPBE), the mean absolute error was 0.41 eV (46% of the mean size) in rev-vdW-DF2, 0.50 (55%) in r²SCAN+rVV10, 0.35 (39%) in optB88-vdW and 0.16 (18%) in RPBE. On average rev-vdW-DF2 put the 7 from the gas 0.56 eV (77%) too low, the 5 splittings on the surface 0.29 eV (31%) too low and the 3 recombinations 0.28 eV (22%) too high. In rev-vdW-DF2, 29 differences between them of over 0.2 eV (0.87 on average) were 58% off, and 86% had the right sign. So rev-vdW-DF2 missed our pass mark (0.2 eV and 25%, with differences under 50% off and 85% right in sign). RPBE met it. Trends between faces are barely tested. No measured case had a halogen, a precursor or a large ligand, or was on Mo or a silicide.", "A random 162 steps were searched again on PET-MAD alone, about three times as hard and from another seed. In rev-vdW-DF2 its top was over 0.1 eV lower (about 14% of a typical barrier) in 24, and that much higher in 11. Only 10 of the lower ones were converged saddles that lead to the products, and those were at most 0.5 eV lower.", "As a test of the program alone, VASP made r²SCAN+rVV10 single points on the same structures for 1099 steps of smaller fragments without spin. Its barriers differed from our DFT code's by a mean 0.004 eV (0.6% of their mean size), and by at most 0.03."], "outcome": "The top is a saddle that was converged on DFT's forces, with a negative curvature along its mode. DFT relaxations from its two sides gave the structures before and after it. Those could stop at 0.05 eV/Å, so either may be a shelf and no true minimum.", "top_above_the_reactants_eV": {"rev-vdW-DF2": 0.17, "r²SCAN+rVV10": 0.24, "optB88-vdW": 0.16, "RPBE": 0.16, "range": "0.08 eV, 44% of their mean size (0.08 eV without RPBE)"}, "reaction_energy_eV": {"rev-vdW-DF2": -0.26, "r²SCAN+rVV10": -0.2, "optB88-vdW": -0.29, "RPBE": -0.46, "range": "0.26 eV, 86% of their mean size (0.09 eV without RPBE)", "signs": "agree"}, "rates": {"about": "By transition-state theory, at kT/h over the highest in free energy of the top and the two sides, with no tunnelling, diffusion or count of equivalent paths. Where two fragments meet, a constant is per site, and is to be multiplied by both coverages. The adsorbate's atoms vibrate harmonically on a rigid slab, with imaginary modes and those under 50 cm⁻¹ raised to that, which understates the entropy of what is loosely bound.", "°C": [200, 300, 400], "forward": {"rev-vdW-DF2_zero_point_change_to_the_top_eV": -0.02, "rev-vdW-DF2_prefactor_over_the_top_at_300_°C_per_s": "6.9e+12", "log10_rate_constant_per_s": {"rev-vdW-DF2": [11.2, 11.5, 11.7], "r²SCAN+rVV10": [10.5, 10.9, 11.2], "optB88-vdW": [11.3, 11.6, 11.8], "RPBE": [11.3, 11.6, 11.8], "range": [0.8, 0.7, 0.6], "range_without_RPBE": [0.8, 0.7, 0.6]}}, "backward": {"rev-vdW-DF2_zero_point_change_to_the_top_eV": -0.01, "rev-vdW-DF2_prefactor_over_the_top_at_300_°C_per_s": "1.1e+12", "log10_rate_constant_per_s": {"rev-vdW-DF2": [7.6, 8.4, 8.9], "r²SCAN+rVV10": [7.5, 8.3, 8.8], "optB88-vdW": [7.3, 8.1, 8.7], "RPBE": [5.5, 6.7, 7.5], "range": [2.1, 1.7, 1.4], "range_without_RPBE": [0.3, 0.3, 0.2]}}}, "in_rev-vdW-DF2": {"apart": {"SiClF*": "F to 1 Ti; Si to 3 Si and 2 Ti; Cl to 1 Ti", "F*": "F to 1 Ti", "SiCl*": "Si to 3 Si and 2 Ti"}, "along_the_path": {"before": {"eV_against_the_top_on_the_structures_mesh": -0.16, "parting_F1–Si2_Å": 1.76, "bonded": "F to 1 Ti; Si to 3 Si and 2 Ti; Cl to 1 Ti"}, "top": {"eV_against_the_top_on_the_structures_mesh": 0.0, "parting_F1–Si2_Å": 2.23, "bonded": "F to 1 Ti; Si to 3 Si and 2 Ti; Cl to 1 Ti"}, "after": {"eV_against_the_top_on_the_structures_mesh": -0.15, "parting_F1–Si2_Å": 3.04, "bonded": "F to 1 Ti; Si to 3 Si and 2 Ti; Cl to 1 Ti"}}, "at_the_top": {"bonds_to_the_slab_Å": {"F1–Ti(s)": [1.92], "Si2–Si(s)": [2.31, 2.35, 2.46], "Si2–Ti(s)": [2.71, 2.75], "Cl3–Ti(s)": [2.77]}, "own_bonds_Å": {"F1–Si2": 2.23, "Si2–Cl3": 2.15}, "bader_charge_e": -0.92, "bader_charges_e": {"F1": -0.73, "Si2": 0.52, "Cl3": -0.71}, "work_function_eV": {"clean": 4.38, "with_it": 4.76}, "d_band_centre_of_the_bonded_atoms_when_clean_eV": 0.95, "largest_move_of_a_slab_atom_Å": 0.22, "wavenumbers_cm-1": "166i 72 89 134 185 229 321 442 471", "structure_Å": "F1 0.00 0.00 1.91; Si2 -1.93 -0.53 0.92; Cl3 -2.49 -1.84 2.54; Ti(s) 0.56 0.28 0.09; Si(s) -0.83 -1.76 -0.75; Si(s) -3.85 -0.50 -0.62; Si(s) -2.10 1.59 0.00; Ti(s) -3.04 -2.82 0.00"}}, "run_times": ["a search for a fragment's poses with the learned potential PET-MAD (75 atoms): 318 s on 16 vCPUs (Intel Xeon).", "a search for a step's saddles with the learned potential PET-MAD (75 atoms): 602 s on 16 vCPUs (Intel Xeon).", "rev-vdW-DF2 search for a saddle and its ends in our DFT code, with the learned potential PET-MAD choosing the steps (75 atoms): 540 s on 16 vCPUs (Intel Xeon).", "rev-vdW-DF2 relaxation of a slab in our DFT code (72 atoms): 31 s on 16 vCPUs (AMD EPYC).", "rev-vdW-DF2 single point on a slab in our DFT code, with a search for lower electronic states, 3 runs (72 to 75 atoms): 17 to 351 s each on 16 vCPUs (AMD EPYC, Intel Xeon).", "r²SCAN+rVV10 single point on a slab in our DFT code, with a search for lower electronic states, 2 runs (72 to 75 atoms): 97 to 246 s each on 16 vCPUs (AMD EPYC, Intel Xeon).", "optB88-vdW single point on a slab in our DFT code, with a search for lower electronic states, 2 runs (72 to 75 atoms): 41 to 78 s each on 16 vCPUs (AMD EPYC, Intel Xeon).", "RPBE single point on a slab in our DFT code, with a search for lower electronic states, 2 runs (72 to 75 atoms): 31 to 38 s each on 16 vCPUs (AMD EPYC, Intel Xeon).", "searches for saddles and their ends with a learned potential, and not DFT (75 atoms): 17 s on one shared H100.", "rev-vdW-DF2 force constants of an adsorbate by finite differences in our DFT code (75 atoms): 173 s on 16 vCPUs (AMD EPYC)."]}